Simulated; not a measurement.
{"formula": "Ga4Sb3As", "space_group": "P-43m", "property": "surface energy and band edges", "of": {"face": "(1 1 1)", "terminations": ["3 Ga, with Sb3As at 0.83 Å beneath it as cut", "Ga, with Sb3As at 2.50 Å beneath it as cut"]}, "method": {"name": "r²SCAN+rVV10 on a slab", "program": "dft"}, "notes": ["The cut parts a slightly buckled plane of atoms, and a face that ends in the whole plane can have very different values.", "The cut breaks 9.6 Ga–Sb (2.63 Å) bonds per nm², for the two new faces together.", "The slab's two sides differ, so its energy and stress are their means, and any pair of numbers is in the order of the terminations.", "The slab is bare and stoichiometric. A learned potential (PET-OMat) chose its cut.", "The values leave out spin–orbit coupling.", "The remaining notes are on the crystal's structure and ground state.", "With spin–orbit coupling a gap in r²SCAN+rVV10 is usually too narrow, so it needn't be nearer the real one than the gap without."], "caution": "Some of these results are doubtful; see the notes after them.", "values": {"mean_surface_energy_J_per_m2": null, "ionisation_energy_eV": null, "electron_affinity_eV": null}, "structure": {"cell": {"a": 5.993}, "sites": [["Ga", "4e", 0.241, 0.241, 0.241], ["Sb", "3c", 0, 0.5, 0.5], ["As", "1a", 0, 0, 0]], "relaxed_in": "r²SCAN+rVV10", "starting_structure": "an ordered model of a disordered alloy, made by putting other elements into a structure from the Materials Project or the Crystallography Open Database and relaxing it with the learned potential PET-OMat", "slab": {"atoms": 40, "thickness_A": 17.3, "surface_cell": {"a": 8.48, "b": 8.48, "gamma": 60.0}}}, "ground_state": {"method": "r²SCAN+rVV10", "program": "dft", "energy_above_hull_meV_per_atom": 24, "magnetic_order": "none"}, "notes_on_the_results": {"notes": ["As cut, the slab seems to have an electric field inside, from a polar cut or from charge that passes between its sides, and it wasn't relaxed. Another termination of this face needn't have one. Such a field tilts a slab's levels, and makes its energy depend on its thickness. So its figures are unreliable, and none is given as a value.", "The remaining notes are on the crystal's structure and ground state.", "In r²SCAN+rVV10, a gap as narrow as this crystal's is often half the real one, or less."], "on_the_method": {"known_error": "None applies, since it gives no value."}}, "run_times": {"this_property": ["The learned potential PET-OMat, first guess at the structure, which DFT may not use (8 atoms): 16 s on 4 vCPUs (Intel Xeon).", "The learned potential PET-OMat, screening and relaxations of candidate slabs, 4 runs (at most 128 atoms): from 58 s (1 face) to 2.8 min (9 faces) on 16 vCPUs, summing to 5.8 min.", "r²SCAN+rVV10 single point, 26 runs: from 15 s (32 atoms, 6 k-points, cell with vacuum) to 4.1 min (80 atoms, 28 k-points, cell with vacuum) on 16 vCPUs, summing to 33 min.", "r²SCAN+rVV10 single point, 9 runs: from 12 s (8 atoms, 160 k-points) to 93 s (8 atoms, 1,120 k-points) on 4 vCPUs (AMD EPYC), summing to 6.2 min.", "r²SCAN+rVV10 relaxation in a fixed cell, 10 runs (cell with vacuum): from 29 s (24 atoms, 12 k-points, 4 steps) to 6.1 min (64 atoms, 4 k-points, 32 steps) on 16 vCPUs (AMD EPYC), summing to 21 min.", "r²SCAN+rVV10 single point with band energies, 5 runs (cell with vacuum): from 78 s (40 atoms, 20 k-points, bands at 22 k-points) to 4.6 min (96 atoms, 9 k-points, bands at 12 k-points) on 16 vCPUs (AMD EPYC), summing to 13 min.", "r²SCAN+rVV10 single point with band energies (8 atoms, 5×5×5 k-mesh, bands at 1 k-point): 7 s on 4 vCPUs (AMD EPYC).", "HSE06 single point with band energies, 2 runs (8 atoms, 5×5×5 k-mesh): 42 s (bands at 2 k-points) and 42 s (bands at 3 k-points) on 16 vCPUs (AMD EPYC).", "HSE06 single point, 2 runs (6 k-points, cell with vacuum): 8.5 min (24 atoms) and 21 min (32 atoms) on 16 vCPUs (AMD EPYC).", "HSE06 single point, 3 runs (cell with vacuum): from 22 min (48 atoms, 6 k-points) to 2.2 h (64 atoms, 4 k-points) on 32 vCPUs, summing to 3.0 h.", "Together these used 124 vCPU-hours.", "These runs were for 8 cuts of its faces together."]}}